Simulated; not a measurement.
{"formula": "Rb2AgVS4", "space_group": "Fddd", "property": "relaxed structure and ground state", "method": {"name": "B3LYP", "program": "dft", "in_general": "The crystal is relaxed with density functional theory in a plane-wave PAW code, using B3LYP, a hybrid functional that was fitted to molecules, with a fifth of exact exchange, with spin. DFT starts from a learned potential's guess (PET-MAD or PET-OMat) where that lies near the starting structure, and from the starting structure too where the guess goes far. A few collinear magnetic orders are tried wherever a moment survives, and the relaxation keeps the starting symmetry unless such an order lowers it. All this is at 0 K, for perfectly ordered crystals, without zero-point energy, spin–orbit coupling, a Hubbard U or long-range dispersion forces. Here r²SCAN relaxes each crystal first and searches its magnetic orders. B3LYP then relaxes it again on a coarser k-mesh, and its energy is corrected to the usual mesh by the change that r²SCAN shows between the two. In HSE06, where we tested it, that leaves an error of about 2 meV per atom in an insulator, and up to 20 in a metal. Where both functionals give a crystal no moments and a gap of over 0.15 eV, and r²SCAN shows that the coarser mesh displaces its structure, that is corrected in the same way."}, "structure": {"origin_choice": 2, "cell": {"a": 5.99, "b": 13.926, "c": 24.029}, "sites": [["Rb", "16g", 0.125, 0.125, 0.4468], ["Ag", "8a", 0.125, 0.125, 0.125], ["V", "8b", 0.125, 0.125, 0.625], ["S", "32h", 0.0718, 0.2815, 0.9283]], "relaxed_in": "B3LYP", "starting_structure": "a measured one from the Crystallography Open Database", "before_relaxation": {"space_group": "Fddd", "origin_choice": 2, "cell": {"a": 5.82, "b": 13.359, "c": 23.184}, "sites": [["Rb", "16g", 0.125, 0.125, 0.4451], ["Ag", "8a", 0.125, 0.125, 0.125], ["V", "8b", 0.125, 0.125, 0.625], ["S", "32h", 0.0785, 0.2775, 0.9302]]}}, "values": {"volume_Å3_per_atom": 31.32, "density_g_per_cm3": 3.04, "band_gap_eV": 2.76, "least_direct_gap_eV": 2.9, "magnetic_order": "none"}, "measured": ["Measured at an unlisted temperature: a = 5.820 Å, b = 13.359 Å and c = 23.184 Å (Bensch and Dürichen, Chemische Berichte, 1996; COD 1509519). The relaxed volume is 11.2% larger. In the measured cell, the relaxed fractional coordinates put every atom within 0.08 Å of its measured place."], "notes_on_the_results": {"notes": ["Relaxed Rb₂AgVS₄: space group Fddd, 16 atoms in the primitive cell, 31.32 Å³ per atom, 3.04 g/cm³", "Neighbours: Rb has 8 S (4 at 3.48, 2 at 3.72 and 2 at 3.99 Å). Ag has 4 S at 2.58 Å and 2 V at 3.00 Å [AgS₄ tetrahedron, angles 90 to 120°]. V has 4 S at 2.17 Å and 2 Ag at 3.00 Å [VS₄ tetrahedron, angles 106 to 114°]. S has 1 V at 2.17 Å, 1 Ag at 2.58 Å (V–S–Ag 78°) and 4 Rb (2 at 3.48, 1 at 3.72 and 1 at 3.99 Å).", "Formation energy: −1.172 eV per atom, from bcc Rb (space group Im-3m), fcc Ag (space group Fm-3m), bcc V (space group Im-3m) and orthorhombic S₈ (space group Fddd).", "Magnetism: no moments.", "r²SCAN had relaxed the crystal to 28.57 Å³ per atom.", "Band gap (B3LYP): 2.76 eV, indirect, from a point near k = (0.5, 0, 0.05) to Γ. The least direct gap is 2.90 eV, at a point near k = (0.49, 0, 0). On this structure r²SCAN's gap is 1.59 eV, and its least direct gap is 1.72 eV. Here k is in the reciprocal axes of the conventional cell."]}, "run_times": {"this_calculation": ["r²SCAN single point, 4 runs (16 atoms): from 7 s (15 k-points) to 61 s (20 k-points, spin-polarised) on 4 vCPUs, summing to 2.2 min.", "r²SCAN relaxation (16 atoms, 20 k-points, 5 steps): 38 s on 4 vCPUs (Intel Xeon).", "B3LYP relaxation (16 atoms, 15 k-points, 5 steps): 54 s on 16 vCPUs (Intel Xeon).", "r²SCAN single point with band energies, 3 runs (16 atoms, 20 k-points): from 7 s (bands at 46 k-points) to 24 s (bands at 35 k-points) on 16 vCPUs, summing to 41 s.", "B3LYP single point with band energies (16 atoms, 24 k-points, bands at 2 k-points): 1.9 min on 32 vCPUs (Intel Xeon).", "Together these used 97 vCPU-minutes."]}}